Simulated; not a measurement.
{"formula": "MnSeO4", "space_group": "Pnma", "property": "magnetocrystalline anisotropy and orbital moments", "method": {"name": "r²SCAN with spin–orbit coupling, in the projected form, by second variation, without the spins' canting", "program": "dft", "known_error": "On insulators with first-row d³ or high-spin d⁵ ions in our tests, it missed the measured anisotropy by up to 0.35 meV per magnetic atom. On eight of those in the DFT code, second variation missed by up to 0.13 meV, which was half of that crystal's measured value, and gave the wrong sign for one with a tiny anisotropy. r²SCAN has no unique form for spins that can tilt. On 60 random magnets with small cells, in the DFT code but with older PAW data and coarser k-meshes, the spin–orbit part in its multicollinear form, which we trust less, differed from the projected form's by a median of 21%, and had the other sign for 6."}, "notes": ["In the calculated order, spins are opposed in all of the Mn–Mn pairs at 3.50 Å and in none at 5.00 Å. The real crystal's pattern can be another.", "Spin–orbit coupling is added to the collinear state by second variation. In r²SCAN the spin moments within atomic spheres are Mn ±4.16 μB. This calculation leaves out the U, so its moments and gap differ from the ground state's. Without spin–orbit coupling, and on a rough k-mesh, the gap is about 2.0 eV.", "The anisotropy is for 0 K, and includes the dipolar energy.", "The remaining notes are on the crystal's structure and ground state.", "In our tests on oxides of divalent Mn or Ni, the gap in r²SCAN with a U was mostly too narrow, by up to 1.8 eV.", "r²SCAN+U can choose the wrong magnetic order, or give one to a crystal that really has none."], "caution": "Some of these results are doubtful; see the notes after them.", "structure": {"cell": {"a": 9.292, "b": 7.007, "c": 4.998}, "sites": [["Mn", "4a", 0, 0, 0], ["Se", "4c", 0.181, 0.25, 0.4815], ["O", "4c", 0.1236, 0.25, 0.7954], ["O", "4c", 0.3603, 0.25, 0.4575], ["O", "8d", 0.1263, 0.0541, 0.3363]], "relaxed_in": "r²SCAN+U (U = 1.7 eV on Mn)", "starting_structure": "a measured one from the Crystallography Open Database"}, "values": {"anisotropy_constant_MJ_per_m3": 0.0007, "anisotropy_energy_meV_per_magnetic_atom": 0.0004, "hard_axis": "b", "direction_is_clear_of_the_known_error": false}, "ground_state": {"method": "r²SCAN+U", "program": "dft", "energy_above_hull_meV_per_atom": 61, "magnetic_order": "antiferromagnetic"}, "notes_on_the_results": {"notes": ["The easiest direction comes out as c. Spins along a cost 0.0004 meV per magnetic atom more, and along b, the hardest, 0.0707. The barrier between the first two is K = 0.0007 MJ/m³. K is less than semilocal functionals usually miss by in an insulator, so which direction is easier isn't settled.", "In meV per magnetic atom, the energy along a less that along c is made of −0.0034 from spin–orbit coupling in second variation and +0.0037 from the dipolar fields between the atoms (without a sample's shape). Half the change in each element's spin–orbit energy is Mn −0.0023, Se −0.0001, O −0.0010. That splits what two elements cause together equally between them, and would add up to the first part if second order were exact.", "Orbital moments projected on orthogonalised (Löwdin) atomic orbitals are all under 0.002 μB.", "The dipolar part is summed over the spin density of the run without spin–orbit coupling. It leaves out each atom's field on itself, taking an atom to be all the points that lie nearest to it. With touching spheres as the atoms, it would be +0.0023 meV per magnetic atom, in place of +0.0037.", "In its projected form, r²SCAN sees the spin density only along the direction that is being tested, so a tilt of the spins away from that direction has no exchange field. Symmetry lets the spins cant when they lie along some of these directions. The projected form leaves out the energy of that canting, which can exceed the whole anisotropy, and reverse its sign. Second variation in the multicollinear form, which includes canting but can also give an ion a false anisotropy, above all one of spin ½, would make the whole energy along a less that along c −0.0006 meV per magnetic atom, in place of +0.0004, and a the easiest direction.", "The finest k-mesh has 256 points, with a smearing of 0.05 eV. The directions are compared by their free energies at that smearing. The PAW data and the cutoff, of 594 eV, are the defaults of the DFT code."]}, "run_times": {"this_property": ["r²SCAN single point (24 atoms, 32 k-points, spin-polarised): 27 s on 4 vCPUs (Intel Xeon).", "NumPy and SciPy, dipolar sum over the spin density: 22 s on 4 vCPUs (Intel Xeon).", "r²SCAN single point with force-theorem magnetic anisotropy, continued from the converged state, 3 runs (24 atoms, 32 k-points, spin-polarised): from 1.8 min to 4.9 min (256-point k-mesh for the non-self-consistent bands) on 4 vCPUs (Intel Xeon), summing to 10 min.", "Together these used 45 vCPU-minutes."]}}